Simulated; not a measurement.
{"formula": "In5Sb", "space_group": "P-62m", "property": "Mössbauer parameters", "of": {"nucleus": "121Sb"}, "method": {"name": "r²SCAN", "program": "dft", "known_error": "In our tests its isomer shifts missed 16 measured ones by 0.5 mm/s on average, and its quadrupole couplings missed 83 measured ones of various elements, three of them Sb's, by 10% in the median."}, "notes": ["The parameters are for atoms at rest. Velocities are for the γ ray of 37.13 keV.", "The isomer shift is against InSb, from the density at the nucleus by a straight line that is fitted to the measured shifts of 16 sites. In our tests that line put InSb itself at +0.47 mm/s, and not at zero. How well it ranks similar crystals hasn't been tested.", "Spin–orbit coupling is left out, which can move the gradients at and beside In and Sb. In our tests it moved some heavy elements' by next to nothing, and Bi's in Bi₂Se₃ by over half."], "caution": "Some of these results are doubtful; see the notes after them.", "structure": {"cell": {"a": 5.76, "c": 5.611}, "sites": [["In", "2c", "1/3", "2/3", 0], ["In", "3g", 0.3324, 0, 0.5], ["Sb", "1a", 0, 0, 0]], "relaxed_in": "r²SCAN", "starting_structure": "a calculated one from the Alexandria database"}, "values": {"sites": {"Sb": {"isomer_shift_mm_per_s": -3.38, "quadrupole_coupling_mm_per_s": null}}}, "ground_state": {"method": "r²SCAN", "program": "dft", "energy_above_hull_meV_per_atom": 141, "magnetic_order": "none"}, "notes_on_the_results": {"notes": ["At Sb the quadrupole coupling comes out as 0.25 mm/s in size. That isn't given as a value, since a coarser mesh of k-points changes it by 0.90 mm/s."]}, "run_times": {"this_property": ["r²SCAN single point with electric field gradients (6 atoms, 2,940 k-points): 10 s on 16 vCPUs (AMD EPYC).", "r²SCAN single point with electric field gradients (6 atoms, 1,452 k-points): 21 s on 4 vCPUs (AMD EPYC).", "Together these used 4.1 vCPU-minutes."]}}